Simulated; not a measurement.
{"formula": "Ba3SrGe2O8", "space_group": "P-3m1", "property": "relaxed structure and formation energy", "method": {"name": "r²SCAN", "program": "dft", "known_error": "On oxides and halides in our tests, it missed measured formation enthalpies by 0.07 eV per atom and volumes by 1% on average. Its competing phases and elements may have used any of our builds. Put on one zero, their energies agreed within 0.13 meV per atom in nine of ten, but about one magnetic run in fifty ended in another state."}, "notes": ["A learned potential took the relaxation's first steps, and DFT finished it. No distortion of lower symmetry was looked for, except any that an order of spins or orbitals brings, so the crystal may be unstable against one.", "The hull is built from a list of measured and predicted phases of these elements, in the same method. Most of those were relaxed by a learned potential and then loosely by DFT, which in a few left the potential's cell as it was.", "A label such as Ba1 counts that element's sites, in the structure's order.", "The formation energy is relative to bcc Ba, fcc Sr (ferromagnetic in r²SCAN, unlike the real metal; the moments lower that metal by about 8 meV per Sr atom), diamond Ge and O₂ molecules.", "Our list of phases has no other structure of this formula, so none was compared.", "The gap in r²SCAN is typically 20 to 30% too narrow, by our tests."], "structure": {"cell": {"a": 5.999, "c": 7.609}, "sites": [["Ba", "1a", 0, 0, 0], ["Ba", "2d", "1/3", "2/3", 0.3351], ["Sr", "1b", 0, 0, 0.5], ["Ge", "2d", "1/3", "2/3", 0.794], ["O", "2d", "1/3", "2/3", 0.0207], ["O", "6i", 0.1771, 0.8229, 0.7026]], "relaxed_in": "r²SCAN", "before_relaxation": {"source": "a calculated one from the Alexandria database", "space_group": "P-3m1", "cell": {"a": 6.083, "c": 7.705}, "sites": [["Ba", "1a", 0, 0, 0], ["Ba", "2d", "1/3", "2/3", 0.3335], ["Sr", "1b", 0, 0, 0.5], ["Ge", "2d", "1/3", "2/3", 0.791], ["O", "2d", "1/3", "2/3", 0.0173], ["O", "6i", 0.177, 0.823, 0.701]]}}, "values": {"formation_energy_eV_per_atom": -2.695, "energy_above_hull_meV_per_atom": 36, "cohesive_energy_eV_per_atom": 5.44, "band_gap_eV": 4.91, "gap_is_direct": true, "least_direct_gap_eV": 4.91, "density_g_per_cm3": 5.41, "volume_Å3_per_atom": 16.94, "magnetic_order": "none", "dimensions_of_bonding": 3, "is_polar": false, "nearest_neighbours_Å": {"Ge–O": 1.73, "Ba–O": 2.39, "Sr–O": 2.4}, "neighbours": {"Ba1": "12 O (6 at 2.92 and 6 at 3.47 Å) [distorted BaO₁₂ icosahedron]", "Ba2": "10 O (1 at 2.39, 6 at 3.02 and 3 at 3.23 Å)", "Sr": "6 O at 2.40 Å [SrO₆ octahedron, angles 83 to 97°]", "Ge": "4 O (1 at 1.73 and 3 at 1.77 Å) [GeO₄ tetrahedron, angles 106 to 113°]", "O1": "1 Ge at 1.73 Å and 4 Ba (1 at 2.39 and 3 at 3.47 Å)", "O2": "1 Ge at 1.77 Å, 1 Sr at 2.40 Å and 4 Ba (1 at 2.92, 2 at 3.02 and 1 at 3.23 Å)"}, "shortest_distances_of_other_pairs_Å": {"Ba–Ge": 3.49, "Ba–Sr": 3.68}, "lowest_mixture_of_other_formulas": [{"formula": "Ba2GeO4", "space_group": "P2_1/c", "share_of_atoms": 0.5, "formation_energy_eV_per_atom": -2.717, "structure_is_from": "the Materials Project"}, {"formula": "BaSrGeO4", "space_group": "P2_12_12_1", "share_of_atoms": 0.5, "formation_energy_eV_per_atom": -2.744, "structure_is_by_analogy": true}], "energy_above_that_mixture_meV_per_atom": 36}, "notes_on_the_results": {"notes": ["Through its 12 O, Ba1 shares faces with 6 Ba and 2 Sr, edges with 6 Ba and 6 Ge, and corners with 6 Ba. Through its 10 O, Ba2 shares faces with 6 Ba, 3 Sr and 1 Ge, edges with 3 Ge, and corners with 9 Ba and 1 Ge. Through its 6 O, Sr shares faces with 8 Ba, and corners with 6 Ge. Through its 4 O, Ge shares a face with 1 Ba, edges with 6 Ba, and corners with 1 Ba and 3 Sr.", "No moments survive from a start with parallel spins.", "The band gap is direct, at Γ."]}, "run_times": {"relaxation_and_ground_state": ["The learned potential PET-MAD, first guess at the structure, which DFT may not use (14 atoms): 13 s on 4 vCPUs (AMD EPYC).", "r²SCAN single point, 2 runs (14 atoms): 10 s (36 k-points, spin-polarised) and 19 s (240 k-points) on 4 vCPUs (AMD EPYC).", "r²SCAN relaxation (14 atoms, 36 k-points, 4 steps): 11 s on 4 vCPUs (AMD EPYC).", "r²SCAN single point with band energies, 2 runs (14 atoms, 36 k-points): 8 s (bands at 7 k-points) and 12 s (bands at 38 k-points) on 4 vCPUs (AMD EPYC).", "Together these used 4.9 vCPU-minutes."]}}